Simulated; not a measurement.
{"subject": "A step of wet etching: the Si–O bond of Si(CH₃)₃–OSiH₃, attacked in water by HF with HCl, with 3 further water molecules", "context": "The cluster is a free molecule that stands for one site of a low-k organosilicate, with no lattice to hold it. The etchant is met in HF–HCl cleans. Clusters and etchants are crossed systematically, so this needn't be a workable etch, and one step's rate isn't a film's etch rate.", "cluster_smiles": "C[Si:1](C)(C)[O:2][SiH3]", "etchant_smiles": "[FH:3].Cl", "numbered_atoms": "1 is the centre, 2 leaves it, and 3 or an atom like it attacks. Protons on N, O, S and halogens are free to move, so the names are of the starting forms.", "total_charge": 0, "method": {"search": "A learned potential (OrbMol-v2), with a correction for the solvent that we fitted to DFT, searched at random for the complexes, intermediates and saddles, with protons passing directly or by way of the other molecules. It kept only paths on which the named etchant breaks the named bond, though a water may bind the centre too, and which leave the cluster's other bonds whole. So an attack by another of the molecules, on another bond or on a capping group may be faster. Most of that search ran on a quicker network that we taught to copy the potential, which then refined the lowest. All structures are closed shells, so no path by way of radicals, or of the solid's own electrons and holes, was searched.", "structures_and_vibrations": "B3LYP-D4 in PySCF, in a C-PCM continuum of water with SMD's radii (but at least 2 Å for metals), then converged the lowest candidates, followed each saddle downhill to both its ends by relaxations in short steps, and gave the vibrations, by differences of its forces. Its basis is def2-SVP on H to F, and def2-TZVP on heavier atoms without the main groups' f functions, with diffuse functions on N, chalcogens and halogens. Every structure, vibration and energy here is from DFT or beyond. ", "energies": "Final energies are single points by PySCF, in the def2-TZVPD basis with density fitting, in SMD's continuum of water at 25 °C, with SMD18's radii for Br and I and at least 2 Å for each metal. Elements past Kr have def2's scalar-relativistic core potentials, and there is no other relativity, no spin–orbit coupling and no counterpoise correction. The second continuum is C-PCM, with 1.2 times the van der Waals radii (1.32 Å for H, and at least 2.4 Å for metals) and no surface tensions. The values in a vacuum are on the same structures. There most ions with two or more negative charges don't bind their last electrons, which only the basis holds in. CCSD(T) is a composite estimate of its basis limit in a vacuum, with ωB97M-V's solvation energy added: Hartree–Fock in quadruple zeta, MP2's correlation extrapolated from triple and quadruple zeta (both by PySCF), and Psi4's DLPNO-CCSD(T) less its local MP2 in triple zeta, with its normal cut-offs, but for a tight one on pairs and looser ones on triples. The bases are jun-cc-pV(n+d)Z for H, B to F and Al to Cl, cc-pwCVnZ for the d block, and aug-cc-pwCVnZ less its highest diffuse shell for the heavier p block, with core potentials from Cu on. The d block's outer cores and the heavier p block's d shells are correlated, and other cores are frozen. On 14 small reactions of ours, the local approximation was 0.014 eV (0.6% of their mean size) from canonical CCSD(T) on average, and at most 0.04 eV (3%), and bound every complex a little too weakly. ωB97M-V was repeated in def2-QZVPPD, as a check of the basis. Psi4 repeated ωB97M-V as a second code, with PCMSolver's IEF-PCM on the same spheres, in the median of five tilings. It began from PySCF's orbitals in a small basis, and took from PySCF SMD's surface tensions and any core potentials' integrals.", "charges_and_bond_orders": "Charges, Wiberg's bond orders (both in intrinsic atomic orbitals) and frontier levels are ωB97M-V's in SMD. Atoms are numbered by their lines in that point's own structure, and angles are in degrees.", "free_energies": "A free energy adds to each method's energy the zero-point and thermal terms of a rigid rotor and harmonic oscillator, with Grimme's free-rotor entropy for soft modes, at 1 mol/L. Each state is the lowest arrangement that was found for it, with no symmetry number or entropy of conformers, so values are for one bond. Changes of conformer and of hydrogen bonds, the moves of protons away from an intermediate's centre or within the reactants' and products' complexes, and a metal's uptake of water are all taken to be fast.", "barriers_and_rates": "The barrier is the largest rise in free energy along the path, from the separate reactants, their complex, or any intermediate that is reached before that rise's top. B3LYP-D4, with estimated thermal terms, judges which minima off the path are so reached. But where such a minimum seemed deep enough to raise the barrier, and its way in lay within about 30 kJ/mol of that top, ωB97M-V at 25 °C settles it for all methods. Every method's barrier is along the path that is lowest by ωB97M-V, which needn't be its own lowest. Rates are Eyring's, with no tunnelling or recrossing. The continuum is that of pure water at 25 °C at every temperature, which is a rough stand-in for a hot or concentrated bath, and its own entropy is counted in the energy. Bringing molecules together costs a gas's entropy here, so a barrier from the separate reactants probably grows too fast with temperature, by roughly 15 kJ/mol in 100 K, and these rates give no reliable activation energy."}, "known_errors": "These calculations missed their check against measurements, in every method. On 31 measured rates of molecules in water, ωB97M-V's barriers are 13 kJ/mol (17%) off on average, which is over a hundredfold in rate. It orders 49 of 53 clearly different pairs of molecules' rates rightly, but its differences are about as far off as the measured ones are large. Against 19 etch rates of Si, Ge and their compounds, each taken as one site's barrier, it's 27 kJ/mol (30%) off, and orders only 16 of 21 clear pairs rightly, so it doesn't predict selectivities. Its 22 activation energies are 30 kJ/mol (51%) too low on average. No molecule tested an oxidation, fluoride's attack on Si, or any bond of Si or Ge but Si–O, and nothing tested HfO₂, ZrO₂, a low-k film or any III–V compound but AlN. For Si–O bonds, ωB97M-V's barriers are 13 kJ/mol (19%) too high on average for four methylsiloxanes with H₃O⁺ and OH⁻, but 30 (30%) too low against six etch rates of silica. In our own tests, three new searches in place of the one, with an earlier and less thorough way of following them up, moved 102 barriers by 4 kJ/mol (6%) on average, 13 of them by over 10, and by at most 26. Converging and vibrating the structures again in a triple-zeta basis on every atom moved 21 smaller cases' barriers by 1.2 kJ/mol (1.4%) on average, and by at most 4. The forces leave out the grid's response. Adding it, on a finer grid, moved 34 structures' free energies by 0.3 kJ/mol on average (0.4% of a typical barrier), and by at most 3.", "separate_reactants": {"about": "The zero of every level is the cluster alone at 1 mol/L, and the etchant together with its waters at 1 mol/L, each in the continuum. That leaves out the coming together of Cl⁻, H₃O⁺ and HF from a dilute bath, whose free energy is +45 kJ/mol by ωB97M-V at 1 mol/L, from three waters round each.", "cluster": {"centre": "Si2", "centre's_charge": 1.59, "centre's_neighbours": [{"atoms": "Si2–O5", "group": "O(Si), which leaves", "length_ang": 1.673, "bond_order": 0.7, "charge": -1.01, "hydrogen_bonds_accepted": 0}, {"atoms": "Si2–C1", "group": "CH₃", "length_ang": 1.865, "bond_order": 0.82, "charge": -0.92, "angle_from_the_leaving_atom": 108}, {"atoms": "Si2–C3", "group": "CH₃", "length_ang": 1.862, "bond_order": 0.84, "charge": -0.91, "angle_from_the_leaving_atom": 107}, {"atoms": "Si2–C4", "group": "CH₃", "length_ang": 1.865, "bond_order": 0.82, "charge": -0.92, "angle_from_the_leaving_atom": 108}], "highest_filled_eV": -10.222, "lowest_empty_eV": 1.002}, "etchant_with_its_waters": {"molecules": "Cl⁻ + HF + H₃O⁺ + 2 H₂O", "highest_filled_eV": -9.801, "imaginary_modes_counted_as_real_per_cm": ["38i"]}}, "mechanism": "direct: no adduct of the new group was found to lie on the path", "lowest_path_found": [{"point": "the reactants' complex", "molecules": "Si₂C₃H₁₂O + HF + Cl⁻ + H₃O⁺ + 2 H₂O", "free_energy_at_25_C_kJ_per_mol": {"ωB97M-V": 26.6, "PBE0-D3(BJ)": 23.8, "r²SCAN-D4": 26.2, "LC-ωPBE-D3(BJ)": 25.8, "ωB97M-V in C-PCM": 31.8}, "energy_without_thermal_terms_by_ωB97M-V_kJ_per_mol": -34.3, "centre": "Si2", "centre's_charge": 1.57, "centre's_neighbours": [{"atoms": "Si2–O5", "group": "O(Si), which leaves", "length_ang": 1.704, "bond_order": 0.66, "charge": -0.98, "hydrogen_bonds_accepted": 1}, {"atoms": "Si2–C1", "group": "CH₃", "length_ang": 1.858, "bond_order": 0.85, "charge": -0.9, "angle_from_the_leaving_atom": 106}, {"atoms": "Si2–C3", "group": "CH₃", "length_ang": 1.862, "bond_order": 0.85, "charge": -0.91, "angle_from_the_leaving_atom": 108}, {"atoms": "Si2–C4", "group": "CH₃", "length_ang": 1.86, "bond_order": 0.84, "charge": -0.91, "angle_from_the_leaving_atom": 107}], "imaginary_modes_counted_as_real_per_cm": ["13i"]}, {"point": "saddle 1", "what": "Between the two ends of its descents, Si2–F7 forms, Si2–O5 breaks, H24 moves from F7 to O10, H27 moves from O9 to O5 and H29 moves from O10 to O11.", "unstable_mode_per_cm": "253i", "that_mode_mostly_changes": ["F7–H24", "O10–H24", "Si2–F7"], "free_energy_at_25_C_kJ_per_mol": {"ωB97M-V": 79.8, "PBE0-D3(BJ)": 87.4, "r²SCAN-D4": 86.6, "LC-ωPBE-D3(BJ)": 84.3, "ωB97M-V in C-PCM": 80.8}, "energy_without_thermal_terms_by_ωB97M-V_kJ_per_mol": 21.6, "centre": "Si2", "centre's_charge": 1.53, "centre's_neighbours": [{"atoms": "Si2–O5", "group": "OH(Si), which leaves", "length_ang": 1.902, "bond_order": 0.42, "charge": -0.85, "hydrogen_bonds_accepted": 0}, {"atoms": "Si2–C1", "group": "CH₃", "length_ang": 1.866, "bond_order": 0.87, "charge": -0.89, "angle_from_the_leaving_atom": 94}, {"atoms": "Si2–C3", "group": "CH₃", "length_ang": 1.866, "bond_order": 0.86, "charge": -0.88, "angle_from_the_leaving_atom": 93}, {"atoms": "Si2–C4", "group": "CH₃", "length_ang": 1.864, "bond_order": 0.87, "charge": -0.89, "angle_from_the_leaving_atom": 95}, {"atoms": "Si2–F7", "group": "F", "length_ang": 2.206, "bond_order": 0.2, "charge": -0.58, "hydrogen_bonds_accepted": 1, "angle_from_the_leaving_atom": 179}], "other_changing_bonds": [{"atoms": "O5–H27", "length_ang": 1.073, "bond_order": 0.57}, {"atoms": "F7–H24", "length_ang": 1.161, "bond_order": 0.39}, {"atoms": "O9–H27", "length_ang": 1.406, "bond_order": 0.26}, {"atoms": "O10–H24", "length_ang": 1.186, "bond_order": 0.44}, {"atoms": "O10–H29", "length_ang": 1.022, "bond_order": 0.66}, {"atoms": "O11–H29", "length_ang": 1.562, "bond_order": 0.17}]}, {"point": "the products' complex", "molecules": "SiC₃H₉F + SiH₄O + Cl⁻ + H₃O⁺ + 2 H₂O", "free_energy_at_25_C_kJ_per_mol": {"ωB97M-V": 11.9, "PBE0-D3(BJ)": 14.3, "r²SCAN-D4": 15.6, "LC-ωPBE-D3(BJ)": 17.1, "ωB97M-V in C-PCM": 14.6}, "energy_without_thermal_terms_by_ωB97M-V_kJ_per_mol": -51.6, "centre": "Si2", "centre's_charge": 1.64, "centre's_neighbours": [{"atoms": "Si2–O5", "group": "OH(Si), which leaves", "length_ang": 4.47, "bond_order": 0, "charge": -0.89, "hydrogen_bonds_accepted": 1}, {"atoms": "Si2–C1", "group": "CH₃", "length_ang": 1.853, "bond_order": 0.85, "charge": -0.92}, {"atoms": "Si2–C3", "group": "CH₃", "length_ang": 1.854, "bond_order": 0.84, "charge": -0.91}, {"atoms": "Si2–C4", "group": "CH₃", "length_ang": 1.854, "bond_order": 0.85, "charge": -0.92}, {"atoms": "Si2–F7", "group": "F", "length_ang": 1.674, "bond_order": 0.57, "charge": -0.57, "hydrogen_bonds_accepted": 1}]}], "barrier": {"at_25_C_kJ_per_mol": {"ωB97M-V": 79.8, "PBE0-D3(BJ)": 87.4, "r²SCAN-D4": 86.6, "LC-ωPBE-D3(BJ)": 84.3, "ωB97M-V in C-PCM": 80.8}, "range_over_the_methods_kJ_per_mol": 7.6, "that_range_as_percent_of_ωB97M-V's_barrier": 10, "by_ωB97M-V_it_runs": "from the separate reactants to saddle 1", "its_parts_by_ωB97M-V_kJ_per_mol": {"energy_in_a_vacuum": 7.1, "the_continuum": 14.5, "zero_point_energy": 6.0, "thermal_enthalpy": 1.7, "minus_T_times_entropy": 50.5}, "the_same_rise_by_the_structures'_B3LYP-D4_kJ_per_mol": 90.8, "the_same_rise_in_repeats_kJ_per_mol": {"ωB97M-V/def2-QZVPPD": 82.1, "ωB97M-V by Psi4": 79.6}}, "rates": [{"celsius": 25, "barrier_by_ωB97M-V_kJ_per_mol": 79.8, "log10_of_the_rate_per_second_with_1_mol_per_L_of_etchant_with_its_parts_together": {"ωB97M-V": -1.2, "PBE0-D3(BJ)": -2.5, "r²SCAN-D4": -2.4, "LC-ωPBE-D3(BJ)": -2.0, "ωB97M-V in C-PCM": -1.4}}, {"celsius": 80, "barrier_by_ωB97M-V_kJ_per_mol": 89.5, "log10_of_the_rate_per_second_with_1_mol_per_L_of_etchant_with_its_parts_together": {"ωB97M-V": -0.4, "PBE0-D3(BJ)": -1.5, "r²SCAN-D4": -1.4, "LC-ωPBE-D3(BJ)": -1.0, "ωB97M-V in C-PCM": -0.5}}], "net_reaction": {"about": "That bond's reaction with the neutral reagent, between separate molecules in the continuum with no explicit water, each at 1 mol/L but for water, which is pure. Against eight measured equilibria, ωB97M-V's net reactions are 28 kJ/mol (109%) too favourable for the four in which HF replaces a borate's OH, and 6 (47%) off on average for the rest. Against the NBS tables (Wagman et al., J. Phys. Chem. Ref. Data 11, Suppl. 2, 1982), ωB97M-V in SMD hydrates a lone HF 14 kJ/mol (43%) too weakly, and a water 4 kJ/mol (16%) too strongly, which by itself makes the side with HF too high.", "smiles": "C[Si](C)(C)O[SiH3] + F >> C[Si](C)(C)F + O[SiH3]", "free_energy_at_25_C_kJ_per_mol": {"ωB97M-V": -36.6, "PBE0-D3(BJ)": -34.0, "r²SCAN-D4": -38.8, "LC-ωPBE-D3(BJ)": -33.3, "CCSD(T)": -33.9, "ωB97M-V in C-PCM": -33.4}, "energy_without_thermal_terms_by_ωB97M-V_kJ_per_mol": -31.1}, "starts_in_the_search": 10862, "series": ["Si–OSiH₃, with OH or CH₃ on the centre, in which what changes is the number of CH₃ groups on the centre", "Si–OSiH₃, with F or CH₃ on the centre, in which what changes is the number of CH₃ groups on the centre", "Si–OSiH₃, with OSiH₃ or CH₃ on the centre, in which what changes is the number of CH₃ groups on the centre", "Si(CH₃)₂R–OSiH₃, in which what changes is the group R on the centre", "Si(CH₃)₃–OSiH₃ with each etchant"], "structures_ang": {"the separate cluster": ["C 0.764 1.252 1.228", "Si 0.421 -0.185 0.090", "C 1.201 -1.754 0.718", "C 0.972 0.202 -1.650", "O -1.230 -0.450 0.065", "Si -2.669 0.259 -0.264", "H 1.847 1.455 1.278", "H 0.409 1.042 2.251", "H 0.264 2.168 0.873", "H 2.298 -1.651 0.758", "H 0.963 -2.605 0.058", "H 0.844 -1.995 1.733", "H 0.472 1.108 -2.032", "H 0.740 -0.631 -2.334", "H 2.061 0.376 -1.682", "H -2.909 1.408 0.646", "H -3.740 -0.747 -0.069", "H -2.708 0.747 -1.667"], "the reactants' complex": ["C 0.384 -0.280 1.621", "Si -1.120 0.470 0.830", "C -2.601 0.423 1.957", "C -0.780 2.186 0.197", "O -1.477 -0.492 -0.530", "Si -2.889 -1.083 -1.177", "F 1.932 1.096 -2.421", "Cl 4.438 -0.771 0.560", "O 0.662 -1.072 -1.965", "O 2.185 -2.511 -0.591", "O 2.930 1.675 -0.357", "H 0.651 0.282 2.532", "H 0.205 -1.329 1.905", "H 1.248 -0.249 0.940", "H -3.502 0.825 1.465", "H -2.817 -0.604 2.296", "H -2.405 1.040 2.850", "H -0.486 2.851 1.027", "H 0.040 2.174 -0.538", "H -1.672 2.615 -0.287", "H -2.530 -1.757 -2.444", "H -3.833 0.030 -1.438", "H -3.512 -2.050 -0.243", "H 1.145 -0.211 -2.172", "H 3.432 0.873 -0.017", "H 1.299 -1.671 -1.372", "H -0.152 -0.843 -1.419", "H 1.700 -2.876 0.167", "H 2.914 -1.959 -0.193", "H 2.231 1.848 0.297", "H 2.382 1.370 -1.477"], "saddle 1": ["C -0.966 -0.477 1.331", "Si 0.072 0.801 0.451", "C 0.340 0.701 -1.393", "C 0.507 2.374 1.350", "O 1.722 -0.065 0.831", "Si 3.274 0.550 1.095", "F -1.859 1.762 -0.013", "Cl -0.458 -3.371 -1.526", "O 1.638 -2.520 0.505", "O -3.457 0.362 -1.009", "O -2.345 -1.235 -2.708", "H -0.385 -0.979 2.118", "H -1.852 -0.016 1.791", "H -1.308 -1.244 0.619", "H 1.288 1.200 -1.650", "H -0.467 1.161 -1.978", "H 0.430 -0.356 -1.688", "H -0.321 3.095 1.319", "H 0.740 2.161 2.405", "H 1.389 2.859 0.898", "H 4.186 -0.608 0.999", "H 3.567 1.557 0.054", "H 3.328 1.162 2.438", "H -2.650 1.064 -0.499", "H 0.933 -2.785 -0.154", "H 1.392 -2.957 1.336", "H 1.668 -1.128 0.694", "H -3.883 -0.181 -0.325", "H -3.001 -0.283 -1.656", "H -1.807 -0.714 -3.325", "H -1.716 -1.891 -2.309"], "the products' complex": ["C 1.623 0.564 -0.368", "Si 1.628 -1.025 0.585", "C 0.440 -1.034 2.009", "C 3.330 -1.598 1.048", "O -1.933 1.667 0.364", "Si -1.433 2.389 1.771", "F 1.045 -2.177 -0.482", "Cl -1.244 3.009 -2.244", "O -2.749 -0.825 -0.181", "O -1.155 -1.648 -1.939", "O -0.530 0.274 -3.451", "H 0.604 0.837 -0.682", "H 2.259 0.488 -1.266", "H 2.014 1.380 0.262", "H 0.724 -0.260 2.741", "H -0.586 -0.822 1.667", "H 0.441 -2.008 2.523", "H 3.985 -1.655 0.164", "H 3.300 -2.589 1.530", "H 3.780 -0.886 1.761", "H 0.046 2.462 1.847", "H -1.954 1.549 2.872", "H -1.985 3.764 1.877", "H -1.824 -1.310 -1.200", "H -1.706 2.110 -0.504", "H -2.458 0.090 0.080", "H -2.658 -1.365 0.620", "H -0.909 -0.844 -2.561", "H -0.331 -1.924 -1.473", "H -0.768 1.162 -3.069", "H -0.997 0.224 -4.300"]}, "run_times": ["search by a learned potential (OrbMol-v2) plus a model of solvation (31 atoms): 682 s on 32 vCPUs (AMD EPYC).", "convergence of saddles, with the descents to their ends, by B3LYP-D4 in C-PCM water, in PySCF (31 atoms): 750 s on 8 vCPUs (AMD EPYC).", "relaxation of the lowest candidates by B3LYP-D4 in C-PCM water, in PySCF, 2 runs (31 atoms): 418 to 607 s each on 8 vCPUs (AMD EPYC).", "vibrations by B3LYP-D4 in C-PCM water, in PySCF, 3 runs (31 atoms): 589 to 760 s each on 32 vCPUs (AMD EPYC).", "search by a learned potential (OrbMol-v2) plus a model of solvation, 3 runs (13 to 18 atoms): 19 to 255 s each on 16 vCPUs (AMD EPYC, Intel Xeon).", "relaxation of the lowest candidates by B3LYP-D4 in C-PCM water, in PySCF, 5 runs (2 to 18 atoms): 12 to 288 s each on 4 vCPUs (AMD EPYC).", "vibrations by B3LYP-D4 in C-PCM water, in PySCF (18 atoms): 165 s on 16 vCPUs (AMD EPYC).", "vibrations by B3LYP-D4 in C-PCM water, in PySCF, 4 runs (2 to 14 atoms): 7 to 202 s each on 4 vCPUs (AMD EPYC).", "search by a learned potential (OrbMol-v2) plus a model of solvation, 2 runs (2 to 6 atoms): 11 to 18 s each on 4 vCPUs (AMD EPYC).", "def2-TZVPD single points in PySCF, in four functionals in SMD water, and in ωB97M-V also in C-PCM and a vacuum, 8 runs (2 to 31 atoms): 11 to 1,467 s each on 4 vCPUs (AMD EPYC, Intel Xeon).", "ωB97M-V/def2-QZVPPD single point in SMD water, in PySCF, 3 runs (31 atoms): 331 to 387 s each on 16 vCPUs (AMD EPYC, Intel Xeon).", "ωB97M-V/def2-QZVPPD single point in SMD water, in PySCF, 2 runs (13 to 18 atoms): 96 to 193 s each on 4 vCPUs (AMD EPYC)."]}